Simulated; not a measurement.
{"formula": "Ba7SnBi2O2", "space_group": "I4/mmm", "property": "surface energy and work function", "of": {"face": "(1 0 1)", "termination": "half a plane of Ba, with BaO at 0.50 Å beneath it as cut"}, "method": {"name": "r²SCAN+rVV10 on a slab", "program": "dft", "known_error": "In our r²SCAN tests, work functions were 0.2 eV too low on average and up to 0.7 (37 faces of 16 crystals), and five elements' mean surface energies within 21% of measurement; compounds' are untested."}, "notes": ["The surface stress is rough: in our test on one face of a metal, it went from 0.8 to 1.9 N/m with the mesh and the thickness.", "The cut leaves half of one plane on each side, and a face that ends in a whole plane can have very different values.", "The slab is bare and stoichiometric. A learned potential (PET-OMat) chose its cut and starting positions, from which r²SCAN+rVV10 relaxed it, with its middle held. A reconstruction may have been missed, and no other thickness was tried.", "The values leave out spin–orbit coupling.", "The remaining notes are on the crystal's structure and ground state.", "Without spin–orbit coupling, the gap in r²SCAN+rVV10 of a compound of Pb, Bi or Po can be far wider than the real one, as it is in PbTe and Bi₂Te₃."], "caution": "Some of these results are doubtful; see the notes after them.", "values": {"surface_energy_J_per_m2": 0.68, "work_function_eV": null, "tensile_surface_stress_averaged_over_directions_N_per_m": 0.4, "outer_atoms_move_out_from_slab_middle_A": {"Ba": -0.24}}, "structure": {"cell": {"a": 5.357, "c": 29.175}, "sites": [["Ba", "2a", 0, 0, 0], ["Ba", "4e", 0, 0, 0.1987], ["Ba", "8g", 0, 0.5, 0.0937], ["Sn", "2b", 0, 0, 0.5], ["Bi", "4e", 0, 0, 0.3204], ["O", "4e", 0, 0, 0.0955]], "relaxed_in": "r²SCAN+rVV10", "starting_structure": "a calculated one from the Alexandria database", "slab": {"atoms": 48, "thickness_A": 10.5, "surface_cell": {"a": 10.71, "b": 15.07, "gamma": 100.2}}}, "ground_state": {"method": "r²SCAN+rVV10", "program": "dft", "energy_above_hull_meV_per_atom": 6, "magnetic_order": "none"}, "notes_on_the_results": {"notes": ["The crystal has next to no gap, but the slab has one of 0.23 eV, and its Fermi level is taken at the middle of that. So its levels are unreliable, and aren't given as values.", "The cut breaks 7.6 Ba–Bi (3.67 to 3.83 Å), 5.0 Ba–Sn (3.79 to 3.83 Å) and 3.8 Ba–O (2.68 to 2.79 Å) bonds per nm², for the two new faces together.", "Another cut of this face gives 0.68 J/m², as the mean of its two sides.", "Another cut of this face gives 0.69 J/m², as the mean of its two sides."]}, "run_times": {"this_property": ["The learned potential PET-OMat, first guess at the structure, which DFT may not use (12 atoms): 10 s on 4 vCPUs (AMD EPYC).", "The learned potential PET-OMat, screening and relaxations of candidate slabs, 3 runs (at most 112 atoms): from 94 s (1 face) to 5.5 min (14 faces) on 16 vCPUs, summing to 9.5 min.", "r²SCAN+rVV10 relaxation in a fixed cell, 6 runs (cell with vacuum): from 8 s (12 atoms, 49 k-points, 5 steps) to 3.6 min (72 atoms, 12 k-points, 8 steps) on 16 vCPUs (AMD EPYC), summing to 12 min.", "r²SCAN+rVV10 single point, 12 runs: from 9 s (12 atoms, 121 k-points, cell with vacuum) to 3.3 min (72 atoms, 24 k-points, cell with vacuum) on 16 vCPUs (AMD EPYC), summing to 16 min.", "r²SCAN+rVV10 single point with band energies, 2 runs (cell with vacuum): 21 s (12 atoms, 121 k-points, bands at 17 k-points) and 7.0 min (48 atoms, 24 k-points, bands at 14 k-points) on 16 vCPUs (Intel Xeon).", "Together these used 12 vCPU-hours.", "These runs were for 6 cuts of its faces together."]}}